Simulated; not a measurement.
{"formula": "CrSb2F", "space_group": "I4/mmm", "property": "magnetic ground state among collinear orders", "method": {"name": "r²SCAN", "program": "dft", "known_error": "On metals of V to Ni other than oxides and halides in our tests, it told rightly whether a magnet has a net moment or is an antiferromagnet in 82 of 96, made strong magnets' net moments 14% too large on average, and gave moments to 13 of 22 that have no magnetic order. Its competing phases and elements may have used any of our builds. Put on one zero, their energies agreed within 0.13 meV per atom in nine of ten, but about one magnetic run in fifty ended in another state."}, "notes": ["The moments are spins alone, and a site's is that within a sphere whose radius is about 0.4 of its atom's shortest bond.", "The values with spin–orbit coupling rest on a further run, with no atom moved and the spins started along c. All the others leave it out.", "Plain r²SCAN's moments in the antiferromagnetic metals that we tested were about right where the measured ones are large, but 1 to 2 μB too high where those are about 2 μB or less. Plain r²SCAN also gives moments, small or large, to many metals that have no magnetic order."], "caution": "Some of these results are doubtful; see the notes after them.", "structure": {"cell": {"a": 4.499, "c": 7.215}, "sites": [["Cr", "2a", 0, 0, 0], ["Sb", "4d", 0, 0.5, 0.25], ["F", "2b", 0, 0, 0.5]], "relaxed_in": "r²SCAN", "starting_structure": "a calculated one from the Alexandria database"}, "values": {"magnetic_order": "antiferromagnetic", "kind_of_order_is_decided_in_this_method": true, "net_moment_μB_per_formula_unit": 0.0, "site_moments_μB": {"Cr": [3.56, -3.56], "F": [0.07, -0.07]}, "with_spin_orbit": {"sizes_of_spin_moments_μB": {"Cr": 3.57}}, "without_it_on_the_same_k_points": {"sizes_of_spin_moments_μB": {"Cr": 3.57}}, "list_of_orders": [{"order": "parallel spins", "energy_meV_per_magnetic_atom": 0}, {"order": "the ground state's order (spins opposed in 2/3 of the Cr–Cr pairs at 4.69 Å and none at 6.64 Å)", "energy_meV_per_magnetic_atom": 45}, {"order": "spins opposed in 2/3 of the Cr–Cr pairs at 4.69 Å and 1/3 at 6.64 Å", "energy_meV_per_magnetic_atom": 65}, {"order": "spins opposed in 1/3 of the Cr–Cr pairs at 4.69 Å and 1/3 at 6.64 Å", "energy_meV_per_magnetic_atom": 69}]}, "ground_state": {"method": "r²SCAN", "program": "dft", "energy_above_hull_meV_per_atom": 594}, "notes_on_the_results": {"notes": ["By their coarse meshes of k-points, the list's energies can be several meV off.", "The crystal's relaxation began in space group Fm-3m with 4 atoms in the primitive cell, and didn't keep that symmetry.", "Spins are parallel out to 4.50 Å, and opposed in all of the Cr–Cr pairs at 4.81 Å and in none at 6.36 Å. The spins form alternating (001) layers, 3.6 Å apart. In the usual cubic axes of the undistorted crystal, they are (100) layers.", "This is the lowest state found from five collinear starts. The list's distances and energies, per Cr, are from rougher runs with fewer k-points, on the structure relaxed from parallel spins. With the two compared states relaxed and with the full k-points, this state lies 25 meV per Cr below parallel spins. The list leaves out further states, from +106 up.", "This order ends lower than in the list, after a relaxation that strains the crystal by up to 8.3%."]}}